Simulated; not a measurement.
{"property": "the formation energy and dipole of a step, from a vicinal face", "crystal": "Al₃Sc, in the L1₂ structure", "terrace": "(111)", "step": "the A step (close-packed, with a square microfacet)", "vicinal_face": "(223)", "PBEsol_sizes_ang": {"terraces' width": 11.64, "step's period": 5.76, "step's height": 2.35}, "series": ["The A step (close-packed, with a square microfacet) on Al₃Sc(111), by the terraces' width", "The A step (close-packed, with a square microfacet) between (111) terraces, on the (223) faces of L1₂ crystals, by the crystal"], "method": "Plane-wave PAW DFT in VASP 6.6.1, in r²SCAN+rVV10, PBEsol, RPBE and LDA, with the datasets Al and Sc_sv (made for PBE), a cutoff of 400 eV and 0.3 eV of first-order Methfessel–Paxton smearing, from which the energies are extrapolated to none. In rVV10, b is 11.95. PBEsol relaxed the atoms, keeping their symmetry, until no force passed 0.007 eV/Å, with rough real-space projectors and 40 k-points in the whole zone. Each method's energy is a single point on that structure, stretched to the method's own bulk lattice, on 57 k-points in PBEsol and as dense a mesh in the others. Each slab's energy includes a small correction for the truncation of its Ewald sum. The runs have no spin. There is no spin–orbit, zero-point or thermal term. No reconstruction was tried, though some real faces and edges have one.", "definitions": "A vicinal face is a regular staircase of terraces and steps, each one layer high. The step's energy is the face's energy less that of its terraces, for each period or length of step, so it includes the steps' interaction at this spacing. The terraces' part is read from a straight line through the energies of relaxed flat slabs of 3 to 11 layers, whose single points have 400 k-points, at as many Al atoms for the area projected on the terrace. That fit, and the mean that gives the terrace's work function, weight the thicker slabs more. The edge can end at different rows of atoms, and 2 such endings are given, from the lowest in PBEsol up. No edge with partly filled rows or swapped atoms was tried. An edge with more or less Sc has an energy that depends on the chemical potentials. It's given midway between the limits that the pure elements set at 0 K, and at each limit, though other compounds may narrow that range. The dipole is the fall in the work function from the flat terrace's, times the face's area for each period of step and the vacuum's permittivity, and is positive with its positive end outward. Each slab was cut from the bulk crystal with a centre of inversion, so that its two faces are alike, and no atom is held. Lengths are in Å, and atoms are listed from the outermost in. Neighbours are those within 3.46 Å as cut. An atom's move and the mean change in its distances to them are from the slab as cut. Its d centre is the mean energy of its filled d states, relative to the Fermi level.", "known_errors": "This method missed our check against 13 measured step energies, some of which are free energies at high temperature. r²SCAN+rVV10's median error was 17% (PBEsol 11%, LDA 14%, RPBE 41%), within our mark of 20%, but only 61% of clearly different pairs came in the right order, where we asked for 80%. Its eight values on Cu, Ag, Pt and Pb were all within 20%, and two on TiN(100) within 31%. On Nb(110) it was five times the measured value, whose surface probably held oxygen. Its dipoles were 28% under the measured one on Cu(111), and 76% under on Pt(111). In PBEsol tests, steps' energies on Cu(111), Cu(100), Ru(0001), Mo(110) and Ir(111) stayed within ±1.5% in slabs 16 to 24 Å thick. Al's were up to 17% higher at 18 Å than at 24 Å with a denser k-mesh and wider smearing, and their dipoles were up to 3.5 times as large, or of the other sign. From 24 to 36 Å, four of Al's then stayed within ±3%, though their dipoles still moved by 10 to 28%. One on Ir(110) varied by ±9% from 18 to 30 Å, one on Pb(100) by ±10% from 18 to 24 Å, and one on Pb(111) by ±13% from 18 to 36 Å. On wide terraces of Cu and Ag, a k-mesh 1.7 times as dense each way moved them by 1 to 3%. Relaxing in each method moved those on Cu, Ru, Mo and TiN(100) by at most 0.5%. None of 13 steps found a lower structure when shaken in a cell twice as long.", "endings": [{"ending": "the first, in which the atom with fewest neighbours is Sc, with 7, and each period has 0.33 more Sc atoms than the crystal and its terraces would have", "step_energy_meV_per_period": {"r²SCAN+rVV10": 459, "PBEsol": 494, "RPBE": 405, "LDA": 533}, "step_energy_meV_per_ang": {"r²SCAN+rVV10": 79.6, "PBEsol": 85.8, "RPBE": 69.2, "LDA": 93.3}, "agreement": "The methods agree on its sign, and their range is 27% of their mean.", "step_energy_at_the_Al-rich_limit_meV_per_period": {"r²SCAN+rVV10": 785, "PBEsol": 808, "RPBE": 695, "LDA": 865}, "step_energy_at_the_Sc-rich_limit_meV_per_period": {"r²SCAN+rVV10": 134, "PBEsol": 181, "RPBE": 116, "LDA": 201}, "changes_in_PBEsol's_energy_per_period_in_numerical_checks": {"a slab about 13 Å thick in place of 18": "+40 meV (8%)", "a k-mesh about 1.25 times as coarse each way": "+3 meV (1%)", "the two flat slabs of the nearest thicknesses in place of the line through all": "+13 meV (3%)"}, "trial_with_spin": "In r²SCAN+rVV10, on the relaxation's k-mesh and begun with 1 μB on each transition-metal atom, the thinner slab kept no moment over 0.05 μB.", "vicinal_face's_surface_energy_J_per_m2": {"r²SCAN+rVV10": 1.607, "PBEsol": 1.514, "RPBE": 1.207, "LDA": 1.594}, "vicinal_face's_work_function_eV": {"r²SCAN+rVV10": 4.14, "PBEsol": 4.07, "RPBE": 3.92, "LDA": 4.22}, "step_dipole_debye_per_period": {"r²SCAN+rVV10": 0.548, "PBEsol": 0.538, "RPBE": 0.538, "LDA": 0.514}, "change_in_PBEsol's_dipole_on_the_thinner_slab": "+0.027 debye (5%)", "in_PBEsol": {"missing_neighbours_per_period_beyond_the_terraces'": 4.0, "fall_in_the_step's_energy_by_relaxation_meV_per_period": 25, "slab": {"face": "(223)", "atoms": {"Al": 52, "Sc": 18}, "thickness_in_the_terrace's_layers": 7.4, "cell_ang": [[5.761, 0.0, 0.0], [2.881, 11.877, 0.0], [0.0, 0.0, 28.8]], "upper_face's_atoms_that_lack_neighbours": ["Al at 1.44 5.75 22.80; 7 neighbours; moved by +0.00 -0.19 +0.00; bonds -1.6%", "Sc at 4.32 5.96 22.77; 7 neighbours; moved by +0.00 +0.02 -0.03; bonds -0.4%; d centre -1.24 eV", "Al at 2.89 3.46 22.42; 9 neighbours; moved by +0.01 -0.03 +0.12; bonds +0.5%", "Al at 5.76 3.46 22.42; 9 neighbours; moved by -0.01 -0.03 +0.12; bonds +0.5%", "Al at 4.32 1.02 21.95; 9 neighbours; moved by +0.00 -0.03 +0.14; bonds +0.8%", "Sc at 1.44 1.06 21.76; 9 neighbours; moved by +0.00 +0.01 -0.05; bonds -0.8%; d centre -1.32 eV", "Al at 2.86 10.49 21.47; 9 neighbours; moved by -0.02 +0.02 +0.15; bonds +0.8%", "Al at 5.78 10.49 21.47; 9 neighbours; moved by +0.02 +0.02 +0.15; bonds +0.8%", "Al at 4.32 8.11 20.93; 10 neighbours; moved by +0.00 +0.08 +0.11; bonds +0.7%", "Sc at 7.20 8.01 20.90; 10 neighbours; moved by +0.00 -0.02 +0.08; bonds +0.7%; d centre -1.46 eV"]}}}, {"ending": "the second, in which the atom with fewest neighbours is Al, with 7, and each period has 0.33 fewer Sc atoms than the crystal and its terraces would have", "step_energy_meV_per_period": {"r²SCAN+rVV10": 850, "PBEsol": 784, "RPBE": 752, "LDA": 749}, "step_energy_meV_per_ang": {"r²SCAN+rVV10": 147.3, "PBEsol": 136.1, "RPBE": 128.5, "LDA": 131.2}, "agreement": "The methods agree on its sign, and their range is 13% of their mean.", "step_energy_at_the_Al-rich_limit_meV_per_period": {"r²SCAN+rVV10": 524, "PBEsol": 470, "RPBE": 462, "LDA": 417}, "step_energy_at_the_Sc-rich_limit_meV_per_period": {"r²SCAN+rVV10": 1175, "PBEsol": 1097, "RPBE": 1041, "LDA": 1081}, "changes_in_PBEsol's_energy_per_period_in_numerical_checks": {"a slab about 13 Å thick in place of 18": "+11 meV (1%)", "a k-mesh about 1.25 times as coarse each way": "+6 meV (1%)", "the two flat slabs of the nearest thicknesses in place of the line through all": "+12 meV (2%)"}, "trial_with_spin": "In r²SCAN+rVV10, on the relaxation's k-mesh and begun with 1 μB on each transition-metal atom, the thinner slab kept no moment over 0.05 μB.", "vicinal_face's_surface_energy_J_per_m2": {"r²SCAN+rVV10": 1.699, "PBEsol": 1.582, "RPBE": 1.285, "LDA": 1.645}, "vicinal_face's_work_function_eV": {"r²SCAN+rVV10": 4.25, "PBEsol": 4.19, "RPBE": 4.05, "LDA": 4.33}, "step_dipole_debye_per_period": {"r²SCAN+rVV10": 0.353, "PBEsol": 0.315, "RPBE": 0.281, "LDA": 0.321}, "change_in_PBEsol's_dipole_on_the_thinner_slab": "-0.002 debye (1%)", "in_PBEsol": {"missing_neighbours_per_period_beyond_the_terraces'": 4.0, "fall_in_the_step's_energy_by_relaxation_meV_per_period": 24, "slab": {"face": "(223)", "atoms": {"Al": 53, "Sc": 17}, "thickness_in_the_terrace's_layers": 7.6, "cell_ang": [[5.761, 0.0, 0.0], [2.881, 11.877, 0.0], [0.0, 0.0, 28.8]], "upper_face's_atoms_that_lack_neighbours": ["Al at 4.26 5.84 22.69; 7 neighbours; moved by -0.06 -0.09 -0.11; bonds -1.7%", "Al at 1.50 5.84 22.69; 7 neighbours; moved by +0.06 -0.09 -0.11; bonds -1.7%", "Al at 5.76 3.45 22.46; 9 neighbours; moved by +0.00 -0.05 +0.15; bonds +0.9%", "Sc at 2.88 3.46 22.25; 9 neighbours; moved by +0.00 -0.03 -0.06; bonds -1.2%; d centre -1.44 eV", "Al at 1.42 1.02 21.97; 9 neighbours; moved by -0.03 -0.03 +0.16; bonds +1.1%", "Al at 4.35 1.02 21.97; 9 neighbours; moved by +0.03 -0.03 +0.16; bonds +1.1%", "Al at 5.76 10.43 21.46; 9 neighbours; moved by +0.00 -0.05 +0.15; bonds +1.0%", "Sc at 2.88 10.49 21.31; 9 neighbours; moved by +0.00 +0.01 +0.00; bonds -0.7%; d centre -1.42 eV", "Al at 7.20 8.05 20.95; 10 neighbours; moved by +0.00 +0.02 +0.13; bonds +0.6%", "Al at 4.32 8.05 20.95; 10 neighbours; moved by +0.00 +0.02 +0.13; bonds +0.6%"]}}}], "terrace's_surface_energy_J_per_m2": {"r²SCAN+rVV10": 1.53, "PBEsol": 1.426, "RPBE": 1.137, "LDA": 1.496}, "terrace's_work_function_eV": {"r²SCAN+rVV10": 4.44, "PBEsol": 4.37, "RPBE": 4.2, "LDA": 4.51}, "crystal's_formation_energy_eV_per_formula_unit": {"r²SCAN+rVV10": -1.95, "PBEsol": -1.88, "RPBE": -1.74, "LDA": -1.99}, "bulk_lattices_ang": {"r²SCAN+rVV10": {"a": 4.08}, "PBEsol": {"a": 4.074}, "RPBE": {"a": 4.137}, "LDA": {"a": 4.038}}, "run_times": ["r²SCAN+rVV10 fit of a bulk lattice, in VASP, 3 runs (1 to 4 atoms): 104 to 1,347 s each on 16 vCPUs (AMD EPYC).", "PBEsol fit of a bulk lattice, in VASP, 3 runs (1 to 4 atoms): 15 to 608 s each on 16 vCPUs (AMD EPYC, Intel Xeon).", "RPBE fit of a bulk lattice, in VASP, 3 runs (1 to 4 atoms): 18 to 323 s each on 16 vCPUs (AMD EPYC, Intel Xeon).", "LDA fit of a bulk lattice, in VASP, 3 runs (1 to 4 atoms): 18 to 414 s each on 16 vCPUs (AMD EPYC, Intel Xeon).", "PBEsol relaxation of a slab, in VASP, 8 runs (32 to 70 atoms): 602 to 2,547 s each on 32 vCPUs (AMD EPYC).", "r²SCAN+rVV10 single point of a slab, in VASP, 8 runs (32 to 70 atoms): 746 to 3,600 s each on 32 vCPUs (AMD EPYC, Intel Xeon).", "PBEsol relaxation of a slab, in VASP, 5 runs (12 to 28 atoms): 111 to 849 s each on 16 vCPUs (AMD EPYC).", "r²SCAN+rVV10 single point of a slab, in VASP, 6 runs (12 to 28 atoms): 437 to 1,338 s each on 16 vCPUs (AMD EPYC, Intel Xeon).", "PBEsol single point of a slab, in VASP, 10 runs (32 to 70 atoms): 392 to 1,558 s each on 32 vCPUs (AMD EPYC, Intel Xeon).", "PBEsol single point of a slab, in VASP, 5 runs (12 to 28 atoms): 149 to 682 s each on 16 vCPUs (AMD EPYC, Intel Xeon).", "RPBE single point of a slab, in VASP, 6 runs (32 to 70 atoms): 352 to 1,970 s each on 32 vCPUs (AMD EPYC).", "RPBE single point of a slab, in VASP, 7 runs (12 to 28 atoms): 129 to 521 s each on 16 vCPUs (AMD EPYC, Intel Xeon).", "LDA single point of a slab, in VASP, 6 runs (32 to 70 atoms): 416 to 1,365 s each on 32 vCPUs (AMD EPYC).", "LDA single point of a slab, in VASP, 5 runs (12 to 28 atoms): 105 to 408 s each on 16 vCPUs (AMD EPYC)."]}